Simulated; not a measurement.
{"formula": "Sb2Te2Se", "space_group": "R3m", "property": "second-order optical susceptibility", "method": {"name": "r²SCAN perturbation theory to third order, for the electrons at low frequency with the ions held, on the structure from r²SCAN+rVV10", "program": "The DFT code, with our own scripts for the figures over directions", "known_error": "The error of these figures isn't known, since our tests against measurement counted no such run."}, "notes": ["The response has local fields but no excitons, and keeps r²SCAN's own gap, which is about 0.6 eV on its k-mesh, though a mesh can miss the band edges.", "If spin–orbit coupling, which this response leaves out, makes the real gap narrower than r²SCAN's is without it, the electrons' response is probably larger, and if it closes or inverts the gap these values don't hold.", "The remaining notes are on the crystal's structure and ground state.", "The ground state's two gaps alone don't show whether spin–orbit coupling has inverted the bands.", "Without spin–orbit coupling, a narrow gap in r²SCAN+rVV10 of a compound of Sb, Te, Hg or Tl can be too wide as well as too narrow.", "With spin–orbit coupling a gap in r²SCAN+rVV10 is usually too narrow, unless the bands are inverted, so it needn't be nearer the real one than the gap without."], "caution": "Some of these results are doubtful; see the notes after them.", "structure": {"cell": {"a": 4.202, "c": 30.187}, "sites": [["Sb", "3a", 0, 0, 0], ["Sb", "3a", 0, 0, 0.1995], ["Te", "3a", 0, 0, 0.3906], ["Te", "3a", 0, 0, 0.5986], ["Se", "3a", 0, 0, 0.8178]], "relaxed_in": "r²SCAN+rVV10", "starting_structure": "a calculated one from the Alexandria database"}, "values": {"powder_d_pm_per_V": null, "largest_d_with_pump_and_harmonic_polarised_alike_pm_per_V": null}, "ground_state": {"method": "r²SCAN+rVV10", "program": "dft", "energy_above_hull_meV_per_atom": 30, "magnetic_order": "none"}, "notes_on_the_results": {"notes": ["This run failed a check, so its figures are only in these notes, as calculated, and aren't given as values. In r²SCAN+rVV10 the least direct gap is only 0.53 eV, under our limit of 0.7 eV, below which a response of third order depends strongly on the gap, and may not be converged.", "d = χ⁽²⁾/2 in pm/V, with x along a and z along c: d₂₂ = +1340, d₃₁ = +702, d₃₃ = +143, and symmetry gives the rest.", "Kurtz and Perry's root mean square over orientations, as for a powder, is 1165 pm/V. With the pump and its harmonic polarised alike, d reaches 1755 pm/V, at θ = 69° from z and φ = −30° from x.", "The electrons' refractive index at low frequency is 6.173 for light polarised across c and 4.635 along it. Miller's ratio, the powder's d over the cube of the mean susceptibility of 31.6, is 0.037 pm/V. The run bounds its own numerical error at 2.93 pm/V in an entry of d.", "The remaining notes are on the crystal's structure and ground state.", "The crystal lies 30 meV per atom above another structure of this formula, a measured one (COD 9007591) in space group R-3m."]}, "run_times": {"this_property": ["r²SCAN DFPT Raman tensors and χ⁽²⁾ with their ground state (5 atoms, 6×6×6 k-mesh, 20×20×20 k-mesh for the density and further k-points of its own for the field's response): 18 min on 16 vCPUs (AMD EPYC)."]}}